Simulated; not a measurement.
{"material": "In₀.₃₇₅Al₀.₆₂₅N/In₀.₃₇₅Ga₀.₆₂₅N on In₀.₃₇₅Ga₀.₆₂₅N(0001)", "family": "junctions of wurtzite nitrides and oxides", "design": {"substrate": "In0.375Ga0.625N", "face": "0001", "first": "In0.375Al0.625N", "second": "In0.375Ga0.625N"}, "junction": "In₀.₃₇₅Al₀.₆₂₅N/In₀.₃₇₅Ga₀.₆₂₅N on In₀.₃₇₅Ga₀.₆₂₅N(0001)", "substrate": "In0.375Ga0.625N", "face": "0001", "method": "VASP 6.6.1, with our DFT code for larger cells. Each layer is strained to the substrate's lattice and relaxed in r²SCAN+rVV10. Its band edges are HSE06's, plus the shift that spin–orbit coupling gives the valence edge in r²SCAN. A superlattice of the two, relaxed in r²SCAN, lines them up. An alloy's conduction edge is the centre of its lowest unfolded valley. For both layers, our DFT code then relaxed the small cell and several random ones of 256 atoms in r²SCAN+rVV10, under the same strain, and calculated their levels in HSE06. The random cells' mean edges take the place of the small cell's. They are lined up with that cell by the mean potential at their atoms. The two programs' energies are matched at the small cell's highest filled and lowest empty levels, and our DFT code's unfolded weights are scaled to match VASP's in the small cell. The superlattice, the spin–orbit shift and the structures that are shown are the small cell's.", "check_against_measurements": {"summary": "Against ten measured wurtzite junctions, all with GaN or ZnO as one side, changes in the barrier for holes were worse than predicting none. That comes from ScAlN on GaN, which missed a second-hand value (Jin et al., 2020, as quoted by Lonergan et al., 2026) by 0.79 eV. Our DFT code gives the same barrier within 0.01, and the cause is unchecked. Scandium was left out of these rules after that was seen. The other nine missed by 0.07 on average, where their measured barriers average only 0.11 and none is over 0.25, so they miss the bar too. Of four barriers for electrons, two came out at about half the measured value, and one at over twice it. Larger barriers are unchecked, and the gaps weren't scored.", "properties": {"barrier for electrons": {"bar": "missed, with only four measured junctions against the six needed, which were 0.18 eV off on barriers that average 0.33", "least_change_taken_as_resolved": "0.35 eV"}, "barrier for holes": {"bar": "missed, with an error in a change of 0.25 eV, or 0.09 without one junction with scandium, where predicting no change has 0.17 and the bar is half of that", "least_change_taken_as_resolved": "0.35 eV"}}, "failed": {"barrier for holes, counting one junction with scandium, which was then left out of the family": "an error in a change of 0.25 eV, against a bar of 0.09 and 0.17 for predicting no change"}}, "limits": "The atoms are at rest and the interfaces abrupt. Each layer is taken as coherent and uniform, whether or not it could be grown so. This method's gaps are mostly too small, by up to about 0.3 eV in cubic III–V compounds, 0.5 in cubic II–VI ones and 0.9 in ZnO, so it can close a narrow gap that is really open. On this polar face the layers' polarisation gives them fields. The barriers are the steps at the interfaces, without those. In both layers, the small cell lines indium up in a chain, which tends to lift and split its top valence levels. That is why the edges are from larger cells. The splitting and the structures that are shown, the superlattice's too, have the chain, and aren't the random alloy's. The random cells' standard errors are only from the scatter between them, and their edges aren't known to have converged with their size. The line-up is the mean over two cuts of the alloy's cell, of which the first is shown. The check against measurements was made without the larger cells, so it doesn't test that step.", "definition": "A barrier is the step in energy that a carrier meets in passing from the first layer into the second, as the mean of the superlattice's two interfaces. For electrons it is the second layer's conduction edge less the first's, and for holes the first layer's valence edge less the second's.", "barriers_eV": {"HSE06": {"electrons": -0.507, "holes": -0.359}, "HSE06 with spin–orbit coupling": {"electrons": -0.507, "holes": -0.361}}, "alignment_as_calculated": "of type I, with both carriers in the second layer", "fields_along_0001_in_the_superlattices_layers_MV_per_cm": [0.9, -3.9], "first_layer": {"material": "In0.375Al0.625N", "cell": "one special quasirandom structure of 32 atoms, and 6 random cells of 256 for its edges", "unstrained_a_by_Vegards_law_A": 3.267, "mean_strain_in_plane_percent": 1.53, "strain_along_growth_axis_percent": -0.57, "mean_tensile_stress_in_plane_GPa": 6.0, "mean_bond_lengths_A": {"Al–N": 1.94, "In–N": 2.133}, "band_gap_eV": {"HSE06": 2.793, "HSE06 with spin–orbit coupling": 2.796}, "standard_errors_of_the_random_cells_mean_eV": {"valence_edge": 0.018, "conduction_edge": 0.009, "gap": 0.023}, "small_cells_HSE06_valleys_above_its_own_conduction_edge_eV": {"Γ": [0.0], "U": [2.34, 2.33, 2.31], "M": [2.99, 2.98, 3.05], "K": [3.13]}, "small_cells_r2SCAN_splitting_of_top_two_valence_bands_by_strain_and_its_low_symmetry_eV": 0.038, "small_cells_own_highest_level_above_the_valence_edge_eV": 0.069, "structure_before_relaxing": {"cell_A": [[6.634, 0.0, 0.0], [-3.317, 5.745, 0.0], [0.0, 0.0, 10.403]], "symbols": ["In", "N", "Al", "N", "Al", "N", "In", "N", "Al", "N", "In", "N", "Al", "N", "Al", "N", "Al", "N", "Al", "N", "Al", "N", "In", "N", "Al", "N", "Al", "N", "In", "N", "In", "N"], "positions_A": [[-0.0, 1.915, 1.3], [-0.0, 1.915, 3.251], [1.658, 0.958, 3.901], [1.658, 0.958, 0.65], [-0.0, 1.915, 6.502], [-0.0, 1.915, 8.452], [1.658, 0.958, 9.102], [1.658, 0.958, 5.852], [-1.658, 4.788, 1.3], [-1.658, 4.788, 3.251], [-0.0, 3.83, 3.901], [-0.0, 3.83, 0.65], [-1.658, 4.788, 6.502], [-1.658, 4.788, 8.452], [-0.0, 3.83, 9.102], [-0.0, 3.83, 5.852], [3.317, 1.915, 1.3], [3.317, 1.915, 3.251], [4.976, 0.958, 3.901], [4.976, 0.958, 0.65], [3.317, 1.915, 6.502], [3.317, 1.915, 8.452], [4.976, 0.958, 9.102], [4.976, 0.958, 5.852], [1.658, 4.788, 1.3], [1.658, 4.788, 3.251], [3.317, 3.83, 3.901], [3.317, 3.83, 0.65], [1.658, 4.788, 6.502], [1.658, 4.788, 8.452], [3.317, 3.83, 9.102], [3.317, 3.83, 5.852]]}, "structure_after_relaxing": {"cell_A": [[6.634, 0.0, 0.0], [-3.317, 5.745, 0.0], [0.0, 0.0, 10.439]], "symbols": ["In", "N", "Al", "N", "Al", "N", "In", "N", "Al", "N", "In", "N", "Al", "N", "Al", "N", "Al", "N", "Al", "N", "Al", "N", "In", "N", "Al", "N", "Al", "N", "In", "N", "In", "N"], "positions_A": [[0.011, 1.913, 1.308], [0.014, 1.752, 3.432], [1.646, 0.931, 3.949], [1.813, 0.889, 0.773], [-0.021, 1.93, 6.459], [-0.01, 2.071, 8.395], [1.684, 0.956, 9.043], [1.657, 0.934, 5.88], [-1.656, 4.815, 1.345], [-1.779, 4.881, 3.234], [-0.018, 3.839, 3.873], [-0.024, 3.983, 0.65], [-1.652, 4.752, 6.46], [-1.545, 4.699, 8.362], [-0.027, 3.846, 9.103], [-0.125, 3.755, 5.974], [3.306, 1.891, 1.439], [3.305, 1.903, 3.355], [4.99, 0.958, 3.907], [4.818, 0.898, 0.835], [3.341, 1.931, 6.34], [3.318, 1.946, 8.203], [4.936, 0.984, 9.116], [4.988, 1.086, 5.809], [1.641, 4.806, 1.346], [1.78, 4.864, 3.266], [3.341, 3.85, 3.84], [3.316, 3.811, 0.912], [1.683, 4.773, 6.458], [1.537, 4.702, 8.585], [3.342, 3.802, 9.177], [3.463, 3.773, 5.752]]}}, "second_layer": {"material": "In0.375Ga0.625N", "cell": "one special quasirandom structure of 32 atoms, and 6 random cells of 256 for its edges", "unstrained_a_by_Vegards_law_A": 3.317, "mean_strain_in_plane_percent": 0.0, "strain_along_growth_axis_percent": 0.22, "mean_tensile_stress_in_plane_GPa": 0.1, "mean_bond_lengths_A": {"Ga–N": 1.976, "In–N": 2.123}, "band_gap_eV": {"HSE06": 1.927, "HSE06 with spin–orbit coupling": 1.927}, "standard_errors_of_the_random_cells_mean_eV": {"valence_edge": 0.008, "conduction_edge": 0.003, "gap": 0.01}, "small_cells_HSE06_valleys_above_its_own_conduction_edge_eV": {"Γ": [0.0], "U": [2.84, 2.84, 2.82], "M": [3.78, 3.8, 3.83], "K": [4.07]}, "small_cells_r2SCAN_splitting_of_top_two_valence_bands_by_strain_and_its_low_symmetry_eV": 0.006, "small_cells_own_highest_level_above_the_valence_edge_eV": 0.036, "structure_before_relaxing": {"cell_A": [[6.634, 0.0, 0.0], [-3.317, 5.745, 0.0], [0.0, 0.0, 10.762]], "symbols": ["In", "N", "Ga", "N", "Ga", "N", "In", "N", "Ga", "N", "In", "N", "Ga", "N", "Ga", "N", "Ga", "N", "Ga", "N", "Ga", "N", "In", "N", "Ga", "N", "Ga", "N", "In", "N", "In", "N"], "positions_A": [[-0.0, 1.915, 1.345], [-0.0, 1.915, 3.363], [1.658, 0.958, 4.036], [1.658, 0.958, 0.673], [-0.0, 1.915, 6.726], [-0.0, 1.915, 8.744], [1.658, 0.958, 9.417], [1.658, 0.958, 6.054], [-1.658, 4.788, 1.345], [-1.658, 4.788, 3.363], [-0.0, 3.83, 4.036], [-0.0, 3.83, 0.673], [-1.658, 4.788, 6.726], [-1.658, 4.788, 8.744], [-0.0, 3.83, 9.417], [-0.0, 3.83, 6.054], [3.317, 1.915, 1.345], [3.317, 1.915, 3.363], [4.976, 0.958, 4.036], [4.976, 0.958, 0.673], [3.317, 1.915, 6.726], [3.317, 1.915, 8.744], [4.976, 0.958, 9.417], [4.976, 0.958, 6.054], [1.658, 4.788, 1.345], [1.658, 4.788, 3.363], [3.317, 3.83, 4.036], [3.317, 3.83, 0.673], [1.658, 4.788, 6.726], [1.658, 4.788, 8.744], [3.317, 3.83, 9.417], [3.317, 3.83, 6.054]]}, "structure_after_relaxing": {"cell_A": [[6.634, 0.0, 0.0], [-3.317, 5.745, 0.0], [0.0, 0.0, 10.786]], "symbols": ["In", "N", "Ga", "N", "Ga", "N", "In", "N", "Ga", "N", "In", "N", "Ga", "N", "Ga", "N", "Ga", "N", "Ga", "N", "Ga", "N", "In", "N", "Ga", "N", "Ga", "N", "In", "N", "In", "N"], "positions_A": [[0.009, 1.917, 1.373], [0.014, 1.797, 3.492], [1.651, 0.936, 4.086], [1.772, 0.91, 0.745], [-0.015, 1.926, 6.704], [-0.01, 2.029, 8.682], [1.68, 0.957, 9.377], [1.653, 0.94, 6.072], [-1.655, 4.809, 1.381], [-1.747, 4.858, 3.333], [-0.013, 3.841, 4.038], [-0.017, 3.944, 0.65], [-1.657, 4.76, 6.703], [-1.58, 4.72, 8.658], [-0.021, 3.842, 9.415], [-0.09, 3.777, 6.142], [3.306, 1.895, 1.468], [3.308, 1.903, 3.439], [4.986, 0.958, 4.046], [4.857, 0.916, 0.799], [3.333, 1.928, 6.605], [3.319, 1.938, 8.528], [4.943, 0.98, 9.443], [4.986, 1.053, 6.006], [1.643, 4.8, 1.384], [1.75, 4.844, 3.358], [3.337, 3.843, 3.991], [3.316, 3.813, 0.868], [1.682, 4.778, 6.715], [1.572, 4.723, 8.833], [3.337, 3.802, 9.496], [3.424, 3.788, 5.958]]}}, "superlattice_before_relaxing": {"cell_A": [[6.634, 0.0, 0.0], [-3.317, 5.745, 0.0], [0.0, 0.0, 31.837]], "symbols": ["In", "N", "Al", "N", "Al", "N", "In", "N", "Al", "N", "In", "N", "Al", "N", "Al", "N", "Al", "N", "Al", "N", "Al", "N", "In", "N", "Al", "N", "Al", "N", "In", "N", "In", "N", "In", "N", "Al", "N", "Al", "N", "In", "N", "Al", "N", "Al", "N", "Al", "N", "Al", "N", "In", "N", "Ga", "N", "Ga", "N", "In", "N", "Ga", "N", "In", "N", "Ga", "N", "Ga", "N", "Ga", "N", "Ga", "N", "Ga", "N", "In", "N", "Ga", "N", "Ga", "N", "In", "N", "In", "N", "In", "N", "Ga", "N", "Ga", "N", "In", "N", "Ga", "N", "Ga", "N", "Ga", "N", "Ga", "N"], "positions_A": [[0.011, 1.913, 1.308], [0.014, 1.752, 3.432], [1.646, 0.931, 3.949], [1.813, 0.889, 0.773], [-0.021, 1.93, 6.459], [-0.01, 2.071, 8.395], [1.684, 0.956, 9.043], [1.657, 0.934, 5.88], [-1.656, 4.815, 1.345], [-1.779, 4.881, 3.234], [-0.018, 3.839, 3.873], [-0.024, 3.983, 0.65], [-1.652, 4.752, 6.46], [-1.545, 4.699, 8.362], [-0.027, 3.846, 9.103], [-0.125, 3.755, 5.974], [3.306, 1.891, 1.439], [3.305, 1.903, 3.355], [4.99, 0.958, 3.907], [4.818, 0.898, 0.835], [3.341, 1.931, 6.34], [3.318, 1.946, 8.203], [4.936, 0.984, 9.116], [4.988, 1.086, 5.809], [1.641, 4.806, 1.346], [1.78, 4.864, 3.266], [3.341, 3.85, 3.84], [3.316, 3.811, 0.912], [1.683, 4.773, 6.458], [1.537, 4.702, 8.585], [3.342, 3.802, 9.177], [3.463, 3.773, 5.752], [0.011, 1.913, 11.746], [0.014, 1.752, 13.871], [1.646, 0.931, 14.387], [1.813, 0.889, 11.211], [-1.656, 4.815, 11.784], [-1.779, 4.881, 13.673], [-0.018, 3.839, 14.311], [-0.024, 3.983, 11.088], [3.306, 1.891, 11.877], [3.305, 1.903, 13.794], [4.99, 0.958, 14.345], [4.818, 0.898, 11.273], [1.641, 4.806, 11.785], [1.78, 4.864, 13.705], [3.341, 3.85, 14.278], [3.316, 3.811, 11.35], [0.009, 1.917, 17.031], [0.014, 1.797, 19.15], [1.651, 0.936, 19.744], [1.772, 0.91, 16.403], [-0.015, 1.926, 22.362], [-0.01, 2.029, 24.34], [1.68, 0.957, 25.035], [1.653, 0.94, 21.729], [-1.655, 4.809, 17.039], [-1.747, 4.858, 18.991], [-0.013, 3.841, 19.695], [-0.017, 3.944, 16.308], [-1.657, 4.76, 22.361], [-1.58, 4.72, 24.316], [-0.021, 3.842, 25.073], [-0.09, 3.777, 21.8], [3.306, 1.895, 17.125], [3.308, 1.903, 19.097], [4.986, 0.958, 19.704], [4.857, 0.916, 16.457], [3.333, 1.928, 22.263], [3.319, 1.938, 24.186], [4.943, 0.98, 25.101], [4.986, 1.053, 21.664], [1.643, 4.8, 17.042], [1.75, 4.844, 19.016], [3.337, 3.843, 19.649], [3.316, 3.813, 16.526], [1.682, 4.778, 22.373], [1.572, 4.723, 24.491], [3.337, 3.802, 25.154], [3.424, 3.788, 21.616], [0.009, 1.917, 27.817], [0.014, 1.797, 29.936], [1.651, 0.936, 30.53], [1.772, 0.91, 27.189], [-1.655, 4.809, 27.825], [-1.747, 4.858, 29.777], [-0.013, 3.841, 30.481], [-0.017, 3.944, 27.094], [3.306, 1.895, 27.911], [3.308, 1.903, 29.883], [4.986, 0.958, 30.49], [4.857, 0.916, 27.243], [1.643, 4.8, 27.828], [1.75, 4.844, 29.802], [3.337, 3.843, 30.435], [3.316, 3.813, 27.312]]}, "superlattice_after_relaxing": {"cell_A": [[6.634, 0.0, 0.0], [-3.317, 5.745, 0.0], [0.0, 0.0, 31.837]], "symbols": ["In", "N", "Al", "N", "Al", "N", "In", "N", "Al", "N", "In", "N", "Al", "N", "Al", "N", "Al", "N", "Al", "N", "Al", "N", "In", "N", "Al", "N", "Al", "N", "In", "N", "In", "N", "In", "N", "Al", "N", "Al", "N", "In", "N", "Al", "N", "Al", "N", "Al", "N", "Al", "N", "In", "N", "Ga", "N", "Ga", "N", "In", "N", "Ga", "N", "In", "N", "Ga", "N", "Ga", "N", "Ga", "N", "Ga", "N", "Ga", "N", "In", "N", "Ga", "N", "Ga", "N", "In", "N", "In", "N", "In", "N", "Ga", "N", "Ga", "N", "In", "N", "Ga", "N", "Ga", "N", "Ga", "N", "Ga", "N"], "positions_A": [[0.013, 1.856, 1.258], [0.019, 1.758, 3.39], [1.65, 0.945, 3.916], [1.823, 0.869, 0.658], [-0.017, 1.943, 6.442], [-0.007, 2.076, 8.385], [1.677, 0.959, 9.08], [1.666, 0.946, 5.851], [-1.671, 4.823, 1.325], [-1.801, 4.897, 3.207], [-0.009, 3.856, 3.803], [0.01, 3.99, 0.902], [-1.643, 4.758, 6.446], [-1.541, 4.708, 8.356], [-0.028, 3.847, 9.111], [-0.122, 3.764, 5.927], [3.322, 1.891, 1.311], [3.322, 1.917, 3.26], [5.002, 0.975, 3.89], [4.828, 0.867, 0.67], [3.341, 1.933, 6.353], [3.314, 1.941, 8.218], [4.945, 0.991, 9.137], [4.986, 1.098, 5.792], [1.688, 4.818, 1.345], [1.819, 4.888, 3.25], [3.351, 3.853, 3.838], [3.322, 3.83, 0.715], [1.68, 4.78, 6.45], [1.534, 4.709, 8.583], [3.343, 3.809, 9.184], [3.465, 3.771, 5.746], [-0.006, 1.923, 11.837], [-0.009, 1.759, 13.988], [1.672, 0.922, 14.403], [1.792, 0.888, 11.264], [-1.667, 4.8, 11.83], [-1.791, 4.852, 13.733], [-0.009, 3.872, 14.446], [-0.034, 3.977, 11.107], [3.302, 1.9, 11.902], [3.303, 1.913, 13.814], [4.941, 0.918, 14.398], [4.817, 0.899, 11.298], [1.631, 4.798, 11.808], [1.766, 4.847, 13.72], [3.304, 3.841, 14.363], [3.309, 3.813, 11.357], [-0.001, 1.829, 16.979], [0.01, 1.783, 19.116], [1.652, 0.94, 19.709], [1.779, 0.872, 16.29], [-0.014, 1.933, 22.337], [-0.006, 2.034, 24.338], [1.674, 0.96, 25.062], [1.657, 0.945, 21.711], [-1.694, 4.804, 17.025], [-1.775, 4.862, 18.979], [-0.013, 3.841, 19.614], [-0.002, 3.927, 16.583], [-1.651, 4.762, 22.341], [-1.574, 4.728, 24.316], [-0.02, 3.843, 25.074], [-0.093, 3.779, 21.753], [3.311, 1.886, 16.995], [3.313, 1.906, 19.014], [4.984, 0.965, 19.685], [4.847, 0.869, 16.295], [3.329, 1.925, 22.27], [3.318, 1.931, 24.206], [4.954, 0.984, 25.114], [4.979, 1.058, 21.655], [1.687, 4.801, 17.041], [1.777, 4.855, 19.012], [3.337, 3.831, 19.645], [3.31, 3.817, 16.316], [1.67, 4.78, 22.354], [1.57, 4.729, 24.491], [3.339, 3.809, 25.146], [3.42, 3.781, 21.62], [0.0, 1.927, 27.901], [0.001, 1.814, 30.067], [1.693, 0.934, 30.538], [1.759, 0.915, 27.243], [-1.659, 4.802, 27.86], [-1.754, 4.841, 29.834], [0.003, 3.888, 30.579], [-0.02, 3.94, 27.126], [3.31, 1.91, 27.927], [3.316, 1.927, 29.905], [4.944, 0.93, 30.539], [4.866, 0.922, 27.275], [1.644, 4.797, 27.841], [1.752, 4.839, 29.823], [3.315, 3.848, 30.527], [3.316, 3.82, 27.318]]}, "run_times": ["r²SCAN+rVV10 relaxation of the 32-atom cell in our DFT code, 2 runs (32 atoms): 17 to 50 s each on 16 vCPUs (Intel Xeon).", "HSE06 levels of the 32-atom cell in our DFT code, 2 runs (32 atoms): 20 to 41 s each on 16 vCPUs (Intel Xeon).", "r²SCAN+rVV10 relaxation of a random cell of 256 atoms in our DFT code, 12 runs (256 atoms): 128 to 294 s each on 32 vCPUs (AMD EPYC, Intel Xeon).", "HSE06 levels of a random cell of 256 atoms in our DFT code, 12 runs (256 atoms): 92 to 474 s each on 32 vCPUs (AMD EPYC, Intel Xeon)."]}